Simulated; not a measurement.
{"film": "amorphous In–Ti oxide (In:Ti = 5:1)", "defect": "one added H", "series": "Added H atoms in amorphous In–Ti oxide (In:Ti = 5:1), from site to site", "method": "Plane-wave PAW DFT in our DFT code, at the one k-point (¼, ¼, ¼) and at the film's own fixed lattice. r²SCAN found the structures, with the middle of a smooth cutoff at 330 eV in the searches and then at 540 eV. HSE06, DD-PBE0 and HISS are single points at those structures, at 510 eV. DD-PBE0 has 1/ε∞ = 0.24 of exact exchange, by the film's calculated ε∞, and HISS is a double range-separated hybrid. An even number of electrons was relaxed without spin, and then tested for a lower magnetic state in r²SCAN, but in the hybrids' single points only at saddles with a narrow gap, and where Ti has about a fifth or more of r²SCAN's highest filled level. \"HSE06, relaxed\" is no single point, but has each structure converged again in HSE06. At each charge DFT relaxed starting structures about the site, and for a full shell that stayed there a learned potential proposed more. The lowest form at the site was taken, which needn't be the lowest in the cell. Where hops were searched, it then settled, step by step, into any lower minimum that it reaches with its electrons kept, either over less than 0.2 eV or, if that minimum is no hop away, by a way no higher than its lowest hop. Values are for the settled form unless they say otherwise. No search was made for single electrons on one or two Ti ions, which r²SCAN may not hold. H was searched throughout one sphere, of radius 3.5 Å about an O, so its forms lie at different places. At +1 it's a hydroxyl. At −1 it was searched as H⁻ on metal, and separately as a hydroxyl beside two electrons that metals trap within 4.2 Å of the H, and a level takes the lower of those in each method unless it says otherwise. That second search mostly began by drawing two metals together as the O between them made way, or by making room for a lone pair on any Sn, Sb or Ge. It had no learned potential, hops or settling, so how fast its form arises is unknown, and charge 0 wasn't started from it. A formation energy has the Fermi level at the conduction edge, counts O from ½O₂ and H from ½H₂ at rest, and has Kumagai and Oba's correction for a charge's images. A level (q/q′) is the Fermi level at which those charges tie. Levels are counted from the same method's conduction edge in the perfect cell, with its atoms at rest, so a negative one is in the gap and a positive one in the band. That edge is at Γ, from a 2×2×2 mesh. Electrons that spread over more than a quarter of the atoms are the band's, and give no value. Atoms' shares and charges, lengths and harmonic wavenumbers are r²SCAN's. A free energy adds the ideal gas and three modes for each atom that comes or goes, and no other change in the film's vibrations or edges. To see whether the glass itself had relaxed, each full shell's form was undone, with any missing O put back in the best of up to 25 holes. A form one hop away wasn't, and may include such a gain. It's the end of one of the lowest few hops, and others may end lower. A metal counts as bonded to O and to H within 2.65 and 2.45 Å for In and 2.55 and 2.3 Å for Ti. A bond to O is broken or made if it passes that by 0.15 Å on both sides. Coordinates are in Å from the O, the vacant site, the H or the middle of two H.", "film's_making": "The film is modelled by 6 cubic and periodic cells of 155 atoms, with no surface and no hydrogen of their own. They're fully oxidised (In at +3, Ti at +4), so no cation dopes them, and they have no carriers. A learned potential cooled each from a melt, at 30 K/ps from 1,900 to 700 K, at no pressure. Its cations began mixed at random, and cells so small can't show whether they would separate. 1 more of this film's cells was dropped for beginning to crystallise. r²SCAN relaxed the cells to zero pressure, though a cube keeps a shear stress, mostly of 1 to 2 GPa, and aged them: it put a vacancy (neutral, and +2) or a proton at each O, or a hydride beside each metal atom, relaxed, undid that and relaxed again, and kept forms that were over 0.04 eV lower with no O–O or metal–metal bond. A wider search can still find lower ones. A sputtered or ALD film isn't made so, and its structure may differ.", "known_errors": "A random sample of defects was repeated, across some tens of amorphous oxides of In or Sn with various other cations. At the same structures, 34 r²SCAN levels differed in VASP by 0.03 eV, and 70 formation energies by 0.05 (root mean squares; 2 and 4% of the gap). From each method's conduction edge, 136 levels lay on average 0.53 eV higher in r²SCAN than in the RPA with G₀W₀'s edge, and 0.38 higher in HSE06 (20 and 14% of G₀W₀'s gap). DD-PBE0's and HISS's differed from the RPA's by 2 and 4% of it (root mean squares), though their gaps are 19 and 23% wider. None of those was a one-electron level, or that of a hydroxyl's own search. At 16 sites in ten oxides with other cations than In, Ga and Zn, about 50% more starts were added to r²SCAN's search for a hydroxyl at −1. Fourteen kept their energy within 0.05 eV. One came out 0.09 eV higher, and one 0.74 lower, which lowers its level by about a third of r²SCAN's gap. The following tests are of the same methods in amorphous In–Ga–Zn oxides. At 34 sites r²SCAN's search was repeated with twice the effort and another seed. Of their 60 forms, 49 kept their energy within 0.05 eV. Seven came out lower, by up to 0.4 eV (about 30% of r²SCAN's gap), and four higher, by up to 0.75. Forms in five compositions were relaxed again in cells eight times as large, in r²SCAN at the lower cutoff and with no new search. Some bare vacancies then gave their electrons to the band, and fell by 0.4 to 1.5 eV (30% of r²SCAN's gap or more), so the small cell can hold forms that a film wouldn't. They were all three neutral ones whose filled level lay within 0.3 eV of the conduction edge, three of 13 from there to 0.7, and seven of nine at +1 within 0.6, but none of 13 deeper forms. With electrons kept at the defect, 39 levels moved by 0.05 eV (root mean square; 4% of that gap), and 81 formation energies by 0.06, but 20 others, in which more than five atoms move over 0.5 Å, by 0.18 (15%). Those tests were made before the hydroxyl was searched at −1. With about twice the starts its energy stayed within 0.05 eV at 17 of 24 sites, fell at six, by up to 0.3 eV (about 25% of r²SCAN's gap), and rose at one, by 0.4. A site then also starts from the whole cell's other minima, which lowered about one in eight, by a median of 0.3 eV and up to 1.2. Others may be missed by as much. In cells eight times as large, 20 forms with two electrons trapped beside one H were relaxed again too. Five of the nine whose filled level lay over r²SCAN's conduction edge or within 0.3 eV of it gave them to the band, but none of 11 deeper ones. With their electrons kept, their levels moved by 0.05 eV (root mean square; 3% of r²SCAN's gap). With the hydroxyl, 13 r²SCAN levels differed in VASP by 0.02 eV (2% of the gap), and 11 lay on average 0.57 eV over the RPA's, HSE06's 0.36 over, DD-PBE0's 0.04 under and HISS's 0.06 over (19, 12, 1 and 2% of G₀W₀'s gap). The correction for images puts its whole charge at the H, which by a model of two point charges lowers its level by about 0.02 eV.", "lab_check": "Nothing that this method gives for defects in this film has been checked against measurements. Against six measured amorphous oxides with Sn or Mg, HSE06's gaps were on average 31% too narrow, and HISS's and DD-PBE0's 12 and 15% off (root mean squares). What follows is of the same method in oxides of In, Ga and Zn alone. We found no measured thermodynamic level or formation energy of this defect in an amorphous film, so those and their trends with composition are unchecked. r²SCAN and HSE06 make H a shallow donor in crystalline ZnO, In₂O₃ and β-Ga₂O₃, as H or muonium is observed to be, while DD-PBE0 and HISS put its (+1/−1) level 0.3 eV under β-Ga₂O₃'s conduction edge. In dense amorphous InGaZnO₄ each method makes the lowest H⁺ stabler than the lowest H⁻ up to the conduction edge, in all eight cells, and in HSE06 no neutral atom was stable at any of 58 sites, as measured carriers and muons imply. A hydroxyl beside two trapped electrons, which was searched after that check, is stabler than the cell's lowest H⁺ at the edge in one of them in DD-PBE0 and HISS, and in none in r²SCAN or HSE06. With no bar set, H⁻'s filled level there (at the 50 or so sites where it stood out from the valence band) was on average 27% shallower in HSE06 than a measured state that grows with H but may be OH's, and 3 to 6% deeper in HISS and DD-PBE0. Five of hydrogen's harmonic wavenumbers in crystalline ZnO and In₂O₃ were 5.3% from measured ones in r²SCAN (root mean square, with the stretches' anharmonicity taken out), which just misses our bar of 5%. HSE06's gap of amorphous InGaZnO₄ is 21% under measured ones, and DD-PBE0's and HISS's are 8 to 9% over.", "cell": {"atoms": "In50 Ti10 O95", "side_Å": 12.68, "film's_density_g/cm³": 6.37}, "site": "cell 6, site 74, an O that was chosen at random, apart from its cell's others", "cell's_gap_eV": {"r²SCAN": 1.66, "HSE06": 2.58, "DD-PBE0": 3.19, "HISS": 3.45, "HSE06, relaxed": 2.62}, "calculated_static_permittivity_in_the_correction": 18.1, "charges": [{"charge": "+1", "starting_structures": "56, of which 9 went to another place or bonding", "hydrogen_is": "a hydroxyl", "hydrogen": [{"nearest_O_Å": 1.025, "next_O_Å": 1.5, "between_those_O_Å": 2.52, "nearest_O's_metals": "In at 2.15 Å (6 O), In at 2.21 Å (6 O), In at 2.32 Å (6 O)", "Bader_charge_e": 0.62}], "from_the_chosen_site_Å": 2.71, "film's_change": {"furthest_move": "O by 0.78 Å", "move_over_0.5_Å": "3 O and 1 In", "bonds_broken": "2 In–O", "bonds_made": "3 In–O"}, "atoms_within_3.5_Å_xyz": "H 0.00 0.00 0.00; O -0.86 -0.25 0.49; O 1.24 0.54 -0.65; In 2.25 -0.76 0.74; In -2.37 0.45 -0.86; O -1.35 2.39 -0.15; In -1.41 1.52 1.88; In 1.04 2.72 -0.26; In -1.03 -1.74 2.13; O 0.61 2.31 1.86; O 1.13 -1.47 2.42; O 1.68 -2.63 0.08; In 1.54 0.58 -2.79; O 2.88 0.96 1.69", "H's_wavenumbers_cm⁻¹": [2528, 1292, 1042], "formation_energy_eV": {"r²SCAN": -1.07, "HSE06": -0.9, "DD-PBE0": -0.62, "HISS": -0.5, "HSE06, relaxed": -0.86}, "of_which_the_images'_correction_in_r²SCAN_eV": 0.08, "to_add_for_a_free_energy_eV": {"for its H, against 0.05 bar of H₂": {"100 °C": 0.42}}}, {"charge": "0", "searched_without": "any start from the hydroxyl beside trapped electrons, which with one electron may be a form too, and the lowest", "starting_structures": "2, of which 2 gave electrons to the conduction band", "no_form": "r²SCAN found none here, and the hybrids weren't tried."}, {"charge": "−1", "searched_as": "H⁻ on metal", "starting_structures": "45, of which 5 went to another place or bonding and 7 gave electrons to the conduction band", "hydrogen_is": "H on metal", "hydrogen": [{"nearest_O_Å": 2.433, "its_metals": "In at 1.87 Å (5 O), In at 2.08 Å (5 O)", "Bader_charge_e": -0.48}], "from_the_chosen_site_Å": 2.97, "film's_change": {"furthest_move": "O by 1.04 Å", "move_over_0.5_Å": "3 O", "bonds_broken": "4 In–O", "bonds_made": "2 In–O and 1 Ti–O"}, "atoms_within_3.5_Å_xyz": "H 0.00 0.00 0.00; In -0.80 -1.09 -1.29; In 1.09 0.75 1.61; O -0.52 2.17 0.97; O 1.44 -1.85 -1.09; O -0.92 -2.45 0.33; O 2.15 1.60 -0.08; O 0.94 1.14 -2.37; In 2.48 -0.06 -1.41; O -2.81 -0.13 -0.56; O -0.64 0.10 2.84; In 0.50 2.75 -0.94; O 2.32 -0.97 1.59; In -2.55 1.79 0.15; In -1.43 -1.73 2.18; O -1.54 0.24 -2.78; In 1.39 -2.91 0.94", "H's_wavenumbers_cm⁻¹": [1474, 748, 669], "highest_filled_Kohn–Sham_level_with_over_8%_on_H,_where_near_or_over_the_valence_edge_eV": {"r²SCAN": -1.46, "HSE06": -2.25, "DD-PBE0": -2.87, "HISS": -3.03, "HSE06, relaxed": -2.33}, "formation_energy_eV": {"r²SCAN": 0.9, "HSE06": 0.76, "DD-PBE0": 0.47, "HISS": 0.31, "HSE06, relaxed": 0.73}, "of_which_the_images'_correction_in_r²SCAN_eV": 0.06, "to_add_for_a_free_energy_eV": {"for its H, against 0.05 bar of H₂": {"100 °C": 0.29}}}, {"charge": "−1", "searched_as": "a hydroxyl beside two trapped electrons", "starting_structures": "92, of which 54 gave electrons to the conduction band, 13 went to another place or bonding and 6 trapped their charge elsewhere in the film", "hydrogen_is": "a hydroxyl", "hydrogen": [{"nearest_O_Å": 0.994, "next_O_Å": 1.55, "between_those_O_Å": 2.51, "nearest_O's_metals": "In at 2.17 Å (5 O), In at 2.24 Å (5 O)", "Bader_charge_e": 0.61}], "trapped_electrons": {"of_the_highest_filled_level": "In with 3 O has 29% (and gains 0.90 e), In with 5 O has 8% (and gains 0.15 e)", "closest_of_those_metals": "In–In at 2.91 Å, against 3.15 in the perfect film"}, "from_the_chosen_site_Å": 3.11, "film's_change": {"furthest_move": "O by 1.61 Å", "move_over_0.5_Å": "5 O and 1 In", "bonds_broken": "6 In–O", "bonds_made": "2 In–O"}, "atoms_within_3.5_Å_xyz": "H 0.00 0.00 0.00; O 0.51 -0.80 0.31; O -0.47 1.47 -0.14; In 2.42 0.18 0.59; In -0.64 1.77 1.89; In -0.92 -2.34 1.09; In 0.61 2.02 -1.91; In -2.46 1.25 -0.91; O 2.40 0.94 -1.40; O -2.50 -0.60 -1.83; O 0.60 -0.30 -3.09; In -0.74 -1.84 -2.55; O 2.02 1.33 2.22; O -2.89 1.04 1.19; O -0.99 -3.02 -0.89", "H's_wavenumbers_cm⁻¹": [3063, 1194, 934], "trapped_electrons'_Kohn–Sham_level_eV": {"r²SCAN": -0.48, "HSE06": -0.99, "DD-PBE0": -1.59, "HISS": -1.46, "HSE06, relaxed": -1.03}, "formation_energy_eV": {"r²SCAN": 1.1, "HSE06": 0.66, "DD-PBE0": 0.39, "HISS": 0.21, "HSE06, relaxed": 0.61}, "of_which_the_images'_correction_in_r²SCAN_eV": 0.06, "relaxed_at_+1,_in_r²SCAN_at_the_lower_cutoff": {"over_the_form_given_at_+1_eV": 1.45, "film's_furthest_atom_from_its_first_place_Å": 1.13}}], "level_(+1/−1)_from_the_conduction_edge_eV": {"r²SCAN": 0.99, "HSE06": 0.78, "DD-PBE0": 0.51, "HISS": 0.35, "HSE06, relaxed": 0.74}, "that_level_with_each_form_at_−1_eV": {"searched as H⁻ on metal": {"r²SCAN": 0.99, "HSE06": 0.83, "DD-PBE0": 0.55, "HISS": 0.4, "HSE06, relaxed": 0.79}, "searched as a hydroxyl beside two trapped electrons": {"r²SCAN": 1.09, "HSE06": 0.78, "DD-PBE0": 0.51, "HISS": 0.35, "HSE06, relaxed": 0.74}}, "stable_charge_at_the_conduction_edge,_before_any_hop": {"r²SCAN": "+1", "HSE06": "+1", "DD-PBE0": "+1", "HISS": "+1", "HSE06, relaxed": "+1"}, "those_methods_agree_on_it": true, "repeats": [{"method": "r²SCAN in VASP 6.6.1, with its usual PAW potentials (In_d, Ti_sv, O and H), at 600 eV and at the same k-point and structures. Where a filled level lies within 0.5 eV of the conduction edge, the lower of a singlet and a triplet is taken. A charged cell's PBEsol start warns of BRMIX, as it begins from neutral atoms. The gases, the alignment, the gap and the edge are VASP's own, the last two from a run at Γ alone.", "cell's_gap_eV": 1.64, "formation_energy_by_charge,_with_the_first_form_at_−1_eV": {"+1": -1.09, "−1": 0.92}, "level_(+1/−1)_with_the_first_form_at_−1,_from_the_conduction_edge_eV": 1.01}], "note_on_the_runs": "A run of rough relaxations has up to four, with the time of all and the steps of the longest.", "run_times": ["rough r²SCAN relaxations of a search, in our DFT code, 59 runs (155 to 156 atoms): 102 to 2,573 s each on 4 vCPUs (AMD EPYC, Intel Xeon).", "relaxations with a learned potential, and not DFT, 2 runs (156 atoms): 7 to 8 s each on one shared H100.", "r²SCAN relaxation and single point, in our DFT code, 5 runs (155 to 156 atoms): 453 to 490 s each on 8 vCPUs (Intel Xeon).", "single points in HSE06, DD-PBE0, HISS, with the search for lower states, in our DFT code, 4 runs (155 to 156 atoms): 45 to 93 s each on one H100.", "HSE06 relaxation and single point, in our DFT code, 4 runs (155 to 156 atoms): 24 to 27 s each on one H100.", "r²SCAN force constants by finite differences, in our DFT code, 3 runs (156 atoms): 454 to 1,064 s each on 8 vCPUs (Intel Xeon).", "the molecule H₂ in each method, in our DFT code (2 atoms): 312 s on 8 vCPUs (Intel Xeon).", "single points in r²SCAN, HSE06, DD-PBE0, HISS, with the search for lower states, in our DFT code (155 atoms): 118 s on one H100.", "single points in HSE06, with the search for lower states, in our DFT code (155 atoms): 712 s on 32 vCPUs (AMD EPYC)."]}